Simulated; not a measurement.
{"formula": "Fe2Sb", "space_group": "P4/nmm", "property": "relaxed structure and formation energy", "method": {"name": "r²SCAN", "program": "dft", "known_error": "On magnetic metals in our tests, it missed measured formation enthalpies by 0.08 eV per atom and volumes by 2% on average. Its competing phases and elements may have used any of our builds. Put on one zero, their energies agreed within 0.13 meV per atom in nine of ten, but about one magnetic run in fifty ended in another state."}, "notes": ["The values with spin–orbit coupling rest on a further run, with no atom moved and the spins started along c. All the others leave it out.", "The hull is built from a list of measured and predicted phases of these elements, in the same method. Most of those were relaxed by a learned potential and then loosely by DFT, which in a few left the potential's cell as it was.", "In our tests the cohesive energies of 22 transition metals missed by 0.4 eV per atom on average, and a compound carries its elements' errors in proportion.", "The states at the Fermi level are averaged over about 0.1 eV.", "A label such as Fe1 counts that element's sites, in the structure's order.", "Our list of phases has no other structure of this formula, so none was compared.", "r²SCAN puts the magnetic metals Cr, Fe and Co too low in energy beside many of their compounds, so one that has been made can seem unstable, most of all where that element is among its competing phases. In our tests, the formation energies of CoSb, Co₂P, Zr₂Co, HfCo₂, FeGe, FeSi and Cr₃Si lay about 0.1 to 0.2 eV per atom above measured ones, but those of Pt's alloys with Cr or Fe (CrPt₃, FePt, FePt₃ and Fe₃Pt) lay about as far below.", "r²SCAN can give a metal moments that are too large, or that the real one lacks, and can choose the wrong order."], "structure": {"origin_choice": 2, "cell": {"a": 4.025, "c": 6.038}, "sites": [["Fe", "2a", 0.75, 0.25, 0], ["Fe", "2c", 0.25, 0.25, 0.2398], ["Sb", "2c", 0.25, 0.25, 0.7025]], "relaxed_in": "r²SCAN", "before_relaxation": {"source": "a guess, made by putting other elements into a known structure and scaling its cell", "space_group": "P4/nmm", "origin_choice": 2, "cell": {"a": 3.875, "c": 6.231}, "sites": [["Fe", "2a", 0.75, 0.25, 0], ["Fe", "2c", 0.25, 0.25, 0.2897], ["Sb", "2c", 0.25, 0.25, 0.7207]]}}, "values": {"formation_energy_eV_per_atom": 0.042, "energy_above_hull_meV_per_atom": 42, "cohesive_energy_eV_per_atom": 3.92, "band_gap_eV": 0.0, "states_at_fermi_level_per_eV_per_atom": 0.4, "unenhanced_sommerfeld_coefficient_mJ_per_K2_per_mol_of_atoms": 0.93, "density_g_per_cm3": 7.93, "volume_Å3_per_atom": 16.31, "magnetic_order": "antiferromagnetic", "kind_of_order_is_decided_in_this_method": true, "net_moment_μB_per_formula_unit": 0.0, "formation_energy_with_spin_orbit_eV_per_atom": 0.045, "band_gap_with_spin_orbit_eV": 0.0, "states_at_fermi_level_with_spin_orbit_per_eV_per_atom": 0.4, "dimensions_of_bonding": 3, "is_polar": false, "nearest_neighbours_Å": {"Fe–Fe": 2.48, "Fe–Sb": 2.7}, "neighbours": {"Fe1": "8 Fe (4 at 2.48 and 4 at 2.85 Å) and 4 Sb at 2.70 Å [distorted cuboctahedron]", "Fe2": "4 Fe at 2.48 Å and 5 Sb (1 at 2.79 and 4 at 2.87 Å)", "Sb": "9 Fe (4 at 2.70, 1 at 2.79 and 4 at 2.87 Å)"}, "shortest_distances_of_other_pairs_Å": {"Sb–Sb": 3.75}, "lowest_mixture_of_other_formulas": [{"formula": "Fe", "share_of_atoms": 0.667}, {"formula": "Sb", "share_of_atoms": 0.333}], "energy_above_that_mixture_meV_per_atom": 42}, "notes_on_the_results": {"notes": ["DFT reaches this structure both by itself and after a learned potential has taken the relaxation's first steps. No distortion of lower symmetry was looked for, except any that an order of spins or orbitals brings, so the crystal may be unstable against one.", "The formation energy is relative to ferromagnetic bcc Fe and rhombohedral Sb.", "The relaxed crystal is itself among the listed phases, one built by analogy with a form of Mn₂Sb."]}, "run_times": {"relaxation_and_ground_state": ["The learned potential PET-OMat, first guess at the structure, which DFT may not use (6 atoms): 12 s on 4 vCPUs (AMD EPYC).", "r²SCAN single point, 11 runs: from 6 s (6 atoms, 288 k-points, light settings) to 22 s (6 atoms, 864 k-points, spin-polarised) on 4 vCPUs (AMD EPYC), summing to 2.6 min.", "r²SCAN single point, 8 runs (12 atoms, spin-polarised): from 7 s (144 k-points, light settings) to 32 s (432 k-points) on 16 vCPUs, summing to 1.9 min.", "r²SCAN relaxation, 5 runs (spin-polarised): from 7 s (6 atoms, 384 k-points, 6 steps) to 40 s (12 atoms, 192 k-points, 7 steps) on 16 vCPUs (AMD EPYC), summing to 1.9 min.", "r²SCAN relaxation (6 atoms, 150 k-points, spin-polarised, 6 steps): 14 s on 4 vCPUs (AMD EPYC).", "r²SCAN single point, 2 runs (spin-polarised, light settings): 21 s (6 atoms, 288 k-points) and 42 s (12 atoms, 144 k-points) on 4 vCPUs (AMD EPYC).", "r²SCAN single point with band energies (12 atoms, 432 k-points, bands at 115 k-points, spin-polarised): 22 s on 16 vCPUs (AMD EPYC).", "r²SCAN single point with density of states (12 atoms, 147 k-points, 1,176-point k-mesh for the density of states, spin-polarised): 18 s on 16 vCPUs (AMD EPYC).", "r²SCAN+SOC single point with density of states (12 atoms, 147 k-points, 1,176-point k-mesh for the density of states): 39 s on 16 vCPUs (AMD EPYC).", "Together these used 98 vCPU-minutes."]}}